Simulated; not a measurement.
{"formula": "Ce2Fe17H3", "space_group": "R-3m", "property": "orbital make-up of the electronic states", "method": {"name": "r²SCAN, with Löwdin's projections of the states", "program": "our DFT code", "known_error": "In our tests on 61 crystals, our DFT code and VASP agreed within 0.05 eV on a centre and 1 point on a share nine times in ten, but another choice of orbitals often changes a share by 10 to 60% of itself, and typically moves a centre by 0.1 eV, or by 0.3 for an early metal's d and 0.7 for a metal's p."}, "notes": ["Our DFT code projects the states on free atoms' orbitals, made orthogonal by Löwdin's method, and our own script averages over energy, so counts and shares are approximate.", "A shell's centre is the mean energy of the middle 80% of its filled states, over all its element's atoms, and its marks are the means around their 10% and 90% points. Its count includes its share of the bonds, so a formally empty shell has one too.", "Energies are from the Fermi level, and states are counted down to −12 eV, or −17 for Ce 5d. A shell may have gaps between its marks, so its centre is a mean and needn't be a level. Weight in a distant band can pull a mark far out, and the centre too.", "Densities of states are of both spins, and are converged to about 5%, except beside narrow peaks and in dips. Those at the Fermi level are averaged over about 0.1 eV, so beside a steep edge they take in its tail.", "The rest of the states lies in shells that aren't named, such as most elements' outer s, or in no orbital, as between the atoms. Most metals' empty p shells aren't projected on, so their neighbours' counts and shares take in part of that weight.", "The d shell of Ce is wide enough to take in part of the neighbours' states, so its weight in the filled states and at the Fermi level can be too high.", "These states are calculated without spin–orbit coupling, which would split Ce 4f.", "The remaining notes are on the crystal's structure and ground state.", "r²SCAN leaves the 4f electron of trivalent Ce at the Fermi level, which can make an insulator a metal. A partly filled 4f shell has several states in r²SCAN, and a calculation can end in one that is up to 0.1 eV per atom above the lowest.", "r²SCAN can give a metal moments that are too large, or that the real one lacks, and can choose the wrong order.", "r²SCAN puts the magnetic metals Cr, Fe and Co too low in energy beside many of their compounds, so this crystal's energy above the hull may be too high."], "values": {"filled_shells": {"Ce 5d": {"electrons_per_atom": 2.8, "centre_eV": -2.53, "lower_mark_eV": -6.2, "upper_mark_eV": -0.5}, "Ce 4f": {"electrons_per_atom": 1.1, "centre_eV": -0.56, "lower_mark_eV": -2.4, "upper_mark_eV": 0.0}, "Fe 3d": {"electrons_per_atom": 6.7, "centre_eV": -2.44, "lower_mark_eV": -4.4, "upper_mark_eV": -0.8}, "H 1s": {"electrons_per_atom": 1.2, "centre_eV": -6.64, "lower_mark_eV": -8.0, "upper_mark_eV": -2.4}}, "states_at_the_fermi_level_per_eV_per_atom": 0.66, "mean_states_per_eV_per_atom_in_ranges_from_the_fermi_level": {"−1.5 to 0 eV": 1.21, "−0.3 to 0 eV": 0.89, "0 to 0.3 eV": 0.49, "0 to 1.5 eV": 1.23}, "shares_at_the_fermi_level_percent": {"Fe 3d": 53, "Ce 4f": 26, "Ce 5d": 5, "H 1s": 1, "the rest": 15}, "states_at_the_fermi_level_per_eV_per_atom_of_its_element": {"Ce 5d": 0.36, "Ce 4f": 1.88, "Fe 3d": 0.45, "H 1s": 0.057}}, "structure": {"cell": {"a": 8.666, "c": 12.399}, "sites": [["Ce", "6c", 0, 0, 0.3419], ["Fe", "6c", 0, 0, 0.0968], ["Fe", "9d", 0.5, 0, 0.5], ["Fe", "18f", 0.2817, 0, 0], ["Fe", "18h", 0.165, 0.835, 0.1766], ["H", "9e", 0.5, 0, 0]], "relaxed_in": "r²SCAN", "starting_structure": "a calculated one from the Materials Project"}, "ground_state": {"method": "r²SCAN", "program": "our DFT code", "energy_above_hull_meV_per_atom": 112, "magnetic_order": "ferrimagnetic"}, "notes_on_the_results": {"notes": ["Within 1.5 eV of the Fermi level the density of states, per eV and atom and averaged over about 0.1 eV, is highest (2.54) at +1.40 eV. Within 1.5 eV of the Fermi level it is lowest (0.44) at +0.15 eV."]}, "run_times": {"this_property": ["Our DFT code, r²SCAN single point with density of states (22 atoms, 6×6×6 k-mesh, 10×10×10 k-mesh for the density of states, spin-polarised): 2.2 min on 16 vCPUs (AMD EPYC)."]}}